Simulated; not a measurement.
{"fragment": "Si3H8", "formula": "Si3H8", "covered_by": "Br*, 10 in the cell, or 6.5 a nm²", "face": "NbSi₂(10-12)", "about": "Part of a network of reactions for the thermal atomic layer deposition of NbSi2 on itself. The slab was cut from the crystal at rev-vdW-DF2's lattice (a = 4.810, c = 6.607 Å), and is 7.6 Å thick, with its lowest 52% of atoms held and Si outermost. In rev-vdW-DF2 it had the lowest surface energy, by only 1 to 3%, of 24 endings of 6 low-index faces that aren't polar, each in its smallest cell, at chemical potentials midway between those of the film's equilibria with its two neighbouring solids. In rev-vdW-DF2's tests of this slab with Cl, CO and an adatom, a finer k-mesh than the energies' moved an energy of adsorption by up to 0.006 eV (0.5%), a wider cell (where the site was the same) by 0.01 eV (1.0%), and more held layers by 0.03 eV (2.5%), where the percentages are of those energies' mean size.", "method": "Plane-wave PAW DFT in our DFT code. rev-vdW-DF2 made the structures and vibrations, from starts that learned potentials proposed, and r²SCAN+rVV10, optB88-vdW and RPBE are single points on those structures. optB88-vdW is close kin to rev-vdW-DF2, so their agreement shows little. RPBE has no dispersion, so it binds large fragments too weakly, to the slab and to each other. A star marks what is adsorbed. Energies are electronic, with no zero-point energy unless they say so. PET-MAD ran with D3 dispersion. The slab is Nb27Si60, with its lowest 45 atoms held, in a cell of 1.53 nm² by 27.5 Å, with a dipole correction. Its k-mesh is 2×2 shifted for structures and 3×3 shifted for energies, which are extrapolated from a Gaussian smearing of 0.2 eV. Each energy had a search for lower electronic states. rev-vdW-DF2's also tested for a magnet, and the other methods have spin only where it found one. In a bond or a structure the slab's atoms are marked (s) and the layer's (l), and z is from the slab's highest atom under the layer alone. Atoms count as bonded within 1.22 times the sum of their covalent radii plus 0.1 Å, and hollows of different stacking aren't told apart. Wavenumbers are with the slab held still, so by the reduced mass the stretch of a bond to one of its atoms is too low, by up to about half where that atom is much the lighter. The layer is held still too, so the stretch of a heavy atom's bond to one of its light atoms can be several times too low. The layer's copies are spectators, and whatever the equation names is added to them. Every structure has that same count, which stay whole on the slab but are arranged anew, and its energy is taken against the layer alone, as its own search arranged it, which needn't be the lowest way. What is added can squeeze the spectators into the rest of a small cell, which can cost more than on a wide face at this coverage. Only a metal atom that is added, bare or in a complex, may bond to spectators, and not if one of its ligands is their like. Any other bond to one counts as another species, and so as another step. Whether such a layer would form, or last at a process's temperature, isn't tested here.", "the_layer_alone_in_rev-vdW-DF2": {"copies_by_their_bonds": {"Br to 1 Nb and 1 Si": 6, "Br to 1 Si": 3, "Br to 1 Nb and 2 Si": 1}, "it_rebuilds_the_face": "It moves atoms of the slab by up to about 1.2 Å."}, "known_errors": ["Against 9 binding energies of H, O and small molecules on Ru, Rh and Ir, derived from measurements, the mean absolute error was 0.33 eV (29% of the mean size) in rev-vdW-DF2, 0.49 (43%) in r²SCAN+rVV10, 0.33 (29%) in optB88-vdW and 0.29 (25%) in RPBE. In rev-vdW-DF2, all of them were too strong. RPBE's error is mostly that of NH₃ and two alkanes, which it binds too weakly or not at all. In rev-vdW-DF2, 7 differences between them of over 0.2 eV (0.61 on average) were 25% off, and 100% had the right sign. So rev-vdW-DF2 missed our pass mark (0.2 eV and 25%, with differences under 50% off and 85% right in sign). Trends between faces are barely tested. No measured case had a halogen, a precursor or a large ligand, or was on Mo or a compound.", "That check is of clean faces. Among spectators only two values were checked, water's binding among O on Ru and CO's barrier to burning among O on Rh (with 0.44 of a layer, against the measured 0.5), and the mean absolute error was 0.18 eV (20% of the mean size) in rev-vdW-DF2, 0.33 (37%) in r²SCAN+rVV10, 0.18 (21%) in optB88-vdW and 0.27 (30%) in RPBE. These are too few for a pass.", "A lower arrangement may exist. A fragment that is no step's reactant has seldom had such a start.", "Of 161 random states and tops on covered faces, a search twice as long from another seed found one lower by over 0.1 eV for 29 (18%), by 1.12 eV at most, and only a higher one for 25. It found one for 1 of the 2 that had none.", "In 14 random cases with no spin in the narrower cells, VASP's r²SCAN+rVV10 gave the saddles' heights over their two ends within 0.008 eV of this program's on average (1.0% of their mean size), and 0.04 eV at worst."], "search": "The learned potential PET-MAD relaxed 112 starts, and then 144 changes to the lowest. The starts brought the free molecule down onto the layer or into a hole in it, or took its poses from the clean face, so a lower form may lie behind a barrier. Some were set aside, as one of the slab's atoms left its site (3 starts); it bonded to a spectator (2 starts); it broke up (2 starts); a spectator rose out of contact with the slab (1 start). Another learned potential relaxed the lowest again. DFT relaxed 5 of the proposed structures.", "reaction": "Si3H8(g) → Si3H8*", "its_energy_eV": {"covered": {"rev-vdW-DF2": -0.43, "r²SCAN+rVV10": -0.43, "optB88-vdW": -0.58, "RPBE": 0.3, "range": "0.88 eV, 202% of their mean size (0.15 eV without RPBE)", "signs": "differ, but only by RPBE's"}, "clean": {"rev-vdW-DF2": -1.53, "r²SCAN+rVV10": -1.59, "optB88-vdW": -1.12, "RPBE": -0.16}}, "rise_from_the_clean_face_eV": {"rev-vdW-DF2": 1.1, "r²SCAN+rVV10": 1.16, "optB88-vdW": 0.54, "RPBE": 0.46, "range": "0.70 eV, 86% of their mean size (0.62 eV without RPBE)", "signs": "agree"}, "entrance": {"about": "A rough estimate of what it costs to get through the layer. PET-MAD pressed the molecule through the layer onto the slab and lifted it off in several ways, and DFT relaxed only the highest point of the lowest one or two, with the height of its centre held and springs that keep its bonds from stretching far, which can raise it. A point whose layer then moved by over 0.8 Å is passed over, so the easiest way in may be lower. It lay 2.0 Å from the slab. That is no saddle, it includes any rearranging of the layer, and the factor has no entropy. The layer moved by up to 0.3 Å in that relaxation, so a point further in may lie higher.", "above_the_free_molecule_eV": {"rev-vdW-DF2": 0.7, "r²SCAN+rVV10": 0.83, "optB88-vdW": 0.61, "RPBE": 1.75, "range": "1.14 eV, 117% of their mean size (0.22 eV without RPBE)", "signs": "agree"}, "°C": [200, 300, 400], "log10_Boltzmann_factor": {"rev-vdW-DF2": [-7.5, -6.2, -5.3], "r²SCAN+rVV10": [-8.9, -7.3, -6.3], "optB88-vdW": [-6.5, -5.4, -4.6], "RPBE": [-18.7, -15.4, -13.1], "range": [12.2, 10.0, 8.5], "range_without_RPBE": [2.4, 1.9, 1.7]}}, "in_rev-vdW-DF2": {"bonded": "it lies clear of the slab", "bonded_on_the_clean_face": "Si to 2 Nb and 1 Si (×2); H to 1 Nb (×4); Si to 1 Si", "bonds_to_the_slab_Å": "none, and the nearest contact is 3.48 Å", "own_bonds_Å": {"Si1–H2": 1.49, "Si1–H3": 1.5, "Si1–H4": 1.49, "Si1–Si5": 2.35, "Si5–H6": 1.5, "Si5–H7": 1.5, "Si5–Si8": 2.35, "Si8–H9": 1.5, "Si8–H10": 1.49, "Si8–H11": 1.5}, "bader_charge_e": 0.0, "bader_charges_e": {"Si1": 1.95, "Si5": 1.28, "Si8": 1.92}, "work_function_eV": {"the_layer_alone": 4.99, "with_it": 4.96}, "wavenumbers_cm-1": "33 41 45 50 67 87 108 122 139 329 375 411 419 451 546 574 681 690 841 855 893 913 916 920 923 2128 2136 2140 2147 2149 2153 2156 2161", "to_the_nearest_spectators_Å": ["H7–Br(l) 3.03", "H9–Br(l) 3.52", "Si5–Br(l) 3.83"], "structure_Å": "Si1 0.00 0.00 4.36; H2 -1.10 0.85 3.82; H3 1.29 0.42 3.73; H4 0.10 0.23 5.84; Si5 -0.38 -2.28 3.95; H6 -1.59 -2.74 4.70; H7 -0.64 -2.49 2.49; Si8 1.48 -3.57 4.58; H9 2.64 -3.28 3.67; H10 1.89 -3.26 5.98; H11 1.17 -5.03 4.48; Br(l) -1.62 -4.92 0.98; Br(l) 5.24 -2.57 1.41; Br(l) 1.91 -1.39 1.01"}, "notes": ["Si3H8* is bound differently on the clean face (Si to 2 Nb and 1 Si (×2); H to 1 Nb (×4); Si to 1 Si), so the two faces' values are of unlike states."], "doubts": ["Some of these results are doubtful; see the notes after them."], "notes_on_the_results": {"doubts": ["Si3H8*, with the layer, moves an atom of the slab by about 1.21 Å, so it doesn't simply lie on the face as that was cut.", "In rev-vdW-DF2 1 of 5 starts of Si3H8* didn't stay as they were. The lowest of those became SiH3SiH2SiH2* + H*, 0.05 eV above the given state, which may be short-lived.", "In rev-vdW-DF2 2 of 5 starts of Si3H8* on the clean face didn't stay as they were. The lowest of those became SiH3SiH2* + SiH2* + H*, 0.49 eV below the given state, which may be short-lived.", "On PET-MAD 33 of 112 starts of Si3H8* on the clean face broke up, so it may split as it lands. Its state is only the lowest that stayed whole."]}, "run_times": ["a search for a fragment's layers with the learned potential PET-MAD (109 atoms): 3,248 s on 16 vCPUs (AMD EPYC).", "anneals by molecular dynamics, and relaxations with a learned potential, and not DFT (97 atoms): 101 s on one shared H100.", "relaxations with a learned potential, and not DFT, 2 runs (97 to 108 atoms): 1 to 2 s each on one shared H100.", "rev-vdW-DF2 relaxation of a slab in our DFT code, 9 runs (97 to 108 atoms): 84 to 739 s each on 16 vCPUs (AMD EPYC, Intel Xeon).", "rev-vdW-DF2 single point on a slab in our DFT code, with a search for lower electronic states, 5 runs (97 to 108 atoms): 22 to 611 s each on 16 vCPUs (AMD EPYC, Intel Xeon).", "a search for a fragment's poses with the learned potential PET-MAD (98 atoms): 1,390 s on 16 vCPUs (AMD EPYC).", "a search for a fragment's poses among spectators with the learned potential PET-MAD (108 atoms): 1,365 s on 16 vCPUs (AMD EPYC).", "r²SCAN+rVV10 single point on a slab in our DFT code, with a search for lower electronic states, 3 runs (97 to 108 atoms): 143 to 418 s each on 16 vCPUs (AMD EPYC, Intel Xeon).", "optB88-vdW single point on a slab in our DFT code, with a search for lower electronic states, 3 runs (97 to 108 atoms): 45 to 132 s each on 16 vCPUs (AMD EPYC, Intel Xeon).", "RPBE single point on a slab in our DFT code, with a search for lower electronic states, 3 runs (97 to 108 atoms): 41 to 52 s each on 16 vCPUs (AMD EPYC).", "rev-vdW-DF2 force constants of an adsorbate by finite differences in our DFT code, 2 runs (108 atoms): 804 to 1,642 s each on 16 vCPUs (Intel Xeon).", "rev-vdW-DF2 relaxation with a molecule's height held in our DFT code, with the learned potential PET-MAD choosing the steps, 2 runs (108 atoms): 110 to 115 s each on 16 vCPUs (AMD EPYC, Intel Xeon)."]}